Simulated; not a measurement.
{"formula": "ZrMoFe4", "space_group": "F-43m", "property": "magnetic moments under pressure", "method": {"name": "r²SCAN, from cells of slightly less and more volume with the shape and atoms relaxed, at 0 K", "program": "dft", "known_error": "In our tests of r²SCAN on three strongly magnetic metals, the net moment's fall with pressure was within 12% of the measured one in two of them, but three times too small in YFe₂, and in 29 crystals whose d ln m/d ln V was 1 or more, another meta-GGA found no magnetic order in half, and typically differed by a factor of two in the rest."}, "notes": ["The remaining notes are on the crystal's structure and ground state.", "r²SCAN puts the magnetic metals Cr, Fe and Co too low in energy beside many of their compounds, so one that has been made can seem unstable, most of all where that element is among its competing phases.", "r²SCAN can give a metal moments that are too large, or that the real one lacks, and can choose the wrong order."], "values": {"log_moment_slope_with_log_volume": 1.12, "hydrostatic_bulk_modulus_GPa": 162}, "structure": {"cell": {"a": 6.951}, "sites": [["Zr", "4a", 0, 0, 0], ["Mo", "4c", 0.25, 0.25, 0.25], ["Fe", "16e", 0.6243, 0.6243, 0.6243]], "relaxed_in": "r²SCAN", "starting_structure": "a calculated one from the Alexandria database"}, "ground_state": {"method": "r²SCAN", "program": "dft", "energy_above_hull_meV_per_atom": 130, "magnetic_order": "ferromagnetic"}, "notes_on_the_results": {"notes": ["With 2% less and more volume (steps of 0.02 in ln V), and the shape and atoms relaxed, in the same magnetic order, the pressure changes by +3.36 and −3.13 GPa, which is a bulk modulus of 162 GPa.", "The integral of the spin density's size, which is 2.04 μB per atom, changes by −2.32% when squeezed and by +2.17% when stretched, so d ln m/d ln V is 1.12. The net moment changes by −0.164 and +0.142 μB per formula unit."]}, "run_times": {"this_property": ["r²SCAN relaxation in a fixed cell, 3 runs (6 atoms, 1,024 k-points, spin-polarised): from 6 s (1 step) to 18 s (3 steps) on 16 vCPUs, summing to 35 s."]}}